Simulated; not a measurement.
{"series": "CHCHCHCCH* → CHCHCH* + CHC*, on the clean faces of conductors", "what_changes": "the face", "about": "These values are gathered from the members' own records, and the series may have further members that aren't given here. A pair of members is compared in the methods that have both. The methods disagree on it if two put it in opposite orders, each by more than any stated margin, and it's otherwise too close to tell if one is within that margin. Signs are counted likewise. A percentage is null where the mean size is within the margin. Agreement between methods doesn't show that they're right.", "quantities": [{"quantity": "the reaction's energy, in eV", "methods_and_checks": ["Plane-wave PAW DFT. rev-vdW-DF2 made the structures and vibrations, from starts that learned potentials proposed, and r²SCAN+rVV10, optB88-vdW and RPBE are single points on those structures. optB88-vdW is close kin to rev-vdW-DF2, so their agreement shows little, and RPBE has no dispersion, so it binds large fragments too weakly. A star marks what is adsorbed. Each fragment is alone in its cell on a clean face, where a film that grows is crowded and rough. Energies are electronic, with no zero-point energy unless they say so. Against 9 binding energies of H, O and small molecules on Ru, Rh and Ir, derived from measurements, the mean absolute error was 0.33 eV (29% of the mean size) in rev-vdW-DF2, 0.49 (43%) in r²SCAN+rVV10, 0.33 (29%) in optB88-vdW and 0.29 (25%) in RPBE. In rev-vdW-DF2, all of them were too strong. RPBE's error is mostly that of NH₃ and two alkanes, which it binds too weakly or not at all. In rev-vdW-DF2, 7 differences between them of over 0.2 eV (0.61 on average) were 25% off, and 100% had the right sign. So rev-vdW-DF2 missed our pass mark (0.2 eV and 25%, with differences under 50% off and 85% right in sign). Trends between faces are barely tested. No measured case had a halogen, a precursor or a large ligand, or was on Mo or a compound."], "members": [{"member": "HfN(100)", "rev-vdW-DF2": 0.44, "r²SCAN+rVV10": 0.07, "optB88-vdW": 0.33, "RPBE": 0.47}, {"member": "IrSi(011)", "rev-vdW-DF2": 0.38, "r²SCAN+rVV10": 0.11, "optB88-vdW": 0.49, "RPBE": 0.3}, {"member": "MnP-type RhSi(011)", "rev-vdW-DF2": 0.2, "r²SCAN+rVV10": 0.08, "optB88-vdW": 0.19, "RPBE": -0.01}, {"member": "NiAl(100)", "rev-vdW-DF2": -0.14, "r²SCAN+rVV10": -0.28, "optB88-vdW": -0.16, "RPBE": 0.02}, {"member": "NiSi₂(111)", "rev-vdW-DF2": 0.75, "r²SCAN+rVV10": 0.73, "optB88-vdW": 0.71, "RPBE": 0.63}, {"member": "RuAl(100)", "rev-vdW-DF2": 0.59, "r²SCAN+rVV10": 0.75, "optB88-vdW": 0.51, "RPBE": 0.44}, {"member": "TaSi₂(10-12)", "rev-vdW-DF2": -0.77, "r²SCAN+rVV10": -1.02, "optB88-vdW": -0.75, "RPBE": -0.69}], "agreement": {"margin": 0.05, "all methods but RPBE": {"on_each_member's_sign": {"agree": 7, "disagree": 0}, "on_each_pair's_order": {"agree": 16, "disagree": 1, "too_close_to_tell": 4}}, "all methods": {"on_each_member's_sign": {"agree": 5, "disagree": 0, "too_close_to_tell": 2}, "on_each_pair's_order": {"agree": 14, "disagree": 1, "too_close_to_tell": 6}}, "r²SCAN+rVV10 against rev-vdW-DF2": {"on_each_member's_sign": {"agree": 7, "disagree": 0}, "on_each_pair's_order": {"agree": 17, "disagree": 0, "too_close_to_tell": 4}, "mean_difference": -0.144, "mean_absolute_difference_as_percent_of_the_mean_size": 40.7, "mean_absolute_difference_in_changes_between_members_as_percent_of_their_mean_size": 35.5}, "optB88-vdW against rev-vdW-DF2": {"on_each_member's_sign": {"agree": 7, "disagree": 0}, "on_each_pair's_order": {"agree": 19, "disagree": 1, "too_close_to_tell": 1}, "mean_difference": -0.0186, "mean_absolute_difference_as_percent_of_the_mean_size": 11.9, "mean_absolute_difference_in_changes_between_members_as_percent_of_their_mean_size": 14.2}, "RPBE against rev-vdW-DF2": {"on_each_member's_sign": {"agree": 5, "disagree": 0, "too_close_to_tell": 2}, "on_each_pair's_order": {"agree": 19, "disagree": 0, "too_close_to_tell": 2}, "mean_difference": -0.0414, "mean_absolute_difference_as_percent_of_the_mean_size": 25.4, "mean_absolute_difference_in_changes_between_members_as_percent_of_their_mean_size": 27.5}}}, {"quantity": "the barrier, as the rise from the reactants to the highest of them, the top and the products, in eV", "methods_and_checks": ["Plane-wave PAW DFT. rev-vdW-DF2 made the structures and vibrations, from starts that learned potentials proposed, and r²SCAN+rVV10, optB88-vdW and RPBE are single points on those structures. optB88-vdW is close kin to rev-vdW-DF2, so their agreement shows little, and RPBE has no dispersion, so it binds large fragments too weakly. A star marks what is adsorbed. Each fragment is alone in its cell on a clean face, where a film that grows is crowded and rough. Energies are electronic, with no zero-point energy unless they say so. Against 15 barriers of small molecules on Ru, Rh, Ir and NiAl, derived from measurements (three are those of functionals that match molecular beams, one of them RPBE), the mean absolute error was 0.41 eV (46% of the mean size) in rev-vdW-DF2, 0.50 (55%) in r²SCAN+rVV10, 0.35 (39%) in optB88-vdW and 0.16 (18%) in RPBE. On average rev-vdW-DF2 put the 7 from the gas 0.56 eV (77%) too low, the 5 splittings on the surface 0.29 eV (31%) too low and the 3 recombinations 0.28 eV (22%) too high. In rev-vdW-DF2, 29 differences between them of over 0.2 eV (0.87 on average) were 58% off, and 86% had the right sign. So rev-vdW-DF2 missed our pass mark (0.2 eV and 25%, with differences under 50% off and 85% right in sign). RPBE met it. Trends between faces are barely tested. No measured case had a halogen, a precursor or a large ligand, or was on Mo or a silicide."], "members": [{"member": "HfN(100)", "rev-vdW-DF2": 0.87, "r²SCAN+rVV10": 0.62, "optB88-vdW": 0.81, "RPBE": 1.07}, {"member": "IrSi(011)", "rev-vdW-DF2": 1.32, "r²SCAN+rVV10": 1.37, "optB88-vdW": 1.32, "RPBE": 1.31}, {"member": "MnP-type RhSi(011)", "rev-vdW-DF2": 1.35, "r²SCAN+rVV10": 1.49, "optB88-vdW": 1.34, "RPBE": 1.26}, {"member": "NiAl(100)", "rev-vdW-DF2": 1.44, "r²SCAN+rVV10": 1.39, "optB88-vdW": 1.45, "RPBE": 1.62}, {"member": "NiSi₂(111)", "rev-vdW-DF2": 1.3, "r²SCAN+rVV10": 1.34, "optB88-vdW": 1.21, "RPBE": 1.17}, {"member": "RuAl(100)", "rev-vdW-DF2": 1.45, "r²SCAN+rVV10": 1.58, "optB88-vdW": 1.42, "RPBE": 1.36}, {"member": "TaSi₂(10-12)", "rev-vdW-DF2": 1.29, "r²SCAN+rVV10": 1.35, "optB88-vdW": 1.33, "RPBE": 1.34}], "agreement": {"margin": 0.05, "all methods but RPBE": {"on_each_member's_sign": {"agree": 7, "disagree": 0}, "on_each_pair's_order": {"agree": 10, "disagree": 1, "too_close_to_tell": 10}}, "all methods": {"on_each_member's_sign": {"agree": 7, "disagree": 0}, "on_each_pair's_order": {"agree": 8, "disagree": 3, "too_close_to_tell": 10}}, "r²SCAN+rVV10 against rev-vdW-DF2": {"on_each_member's_sign": {"agree": 7, "disagree": 0}, "on_each_pair's_order": {"agree": 11, "disagree": 1, "too_close_to_tell": 9}, "mean_difference": 0.0171, "mean_absolute_difference_as_percent_of_the_mean_size": 8.0, "mean_absolute_difference_in_changes_between_members_as_percent_of_their_mean_size": 74.2}, "optB88-vdW against rev-vdW-DF2": {"on_each_member's_sign": {"agree": 7, "disagree": 0}, "on_each_pair's_order": {"agree": 14, "disagree": 0, "too_close_to_tell": 7}, "mean_difference": -0.02, "mean_absolute_difference_as_percent_of_the_mean_size": 2.7, "mean_absolute_difference_in_changes_between_members_as_percent_of_their_mean_size": 26.8}, "RPBE against rev-vdW-DF2": {"on_each_member's_sign": {"agree": 7, "disagree": 0}, "on_each_pair's_order": {"agree": 12, "disagree": 1, "too_close_to_tell": 8}, "mean_difference": 0.0157, "mean_absolute_difference_as_percent_of_the_mean_size": 8.3, "mean_absolute_difference_in_changes_between_members_as_percent_of_their_mean_size": 79.9}}}]}